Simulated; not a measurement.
{"series": "Guests as interstitials at the Σ3 (112) twin boundary of CoSi (B20)", "what_changes": "the guest", "about": "These values are gathered from the members' own records, and the series may have further members that aren't given here. A pair of members is compared in the methods that have both. The methods disagree on it if two put it in opposite orders, each by more than any stated margin, and it's otherwise too close to tell if one is within that margin. Signs are counted likewise. A percentage is null where the mean size is within the margin. Agreement between methods doesn't show that they're right.", "quantities": [{"quantity": "segregation energy, in eV: the guest's lowest form at the boundary less its lowest in the bulk, so negative where it's bound", "methods_and_checks": [{"for": ["H as an interstitial", "C as an interstitial", "N as an interstitial", "O as an interstitial", "F as an interstitial"], "about": "A guest is kept to its named sort of site, in the bulk too, though it may prefer another. In our tests on 6 cases in conducting compounds, twice the area moved the lowest segregation energy by 0.03 eV on average (3% of the mean size, and at most 0.05 eV), and the change in the work of separation by 0.02 eV on average (2% of the mean size, and at most 0.03 eV). Harder searches on other potentials found a form over 0.05 eV lower, in the bulk or at the boundary, in 1 of 20 random cases, and on the faces in 1 of 20. The wider cells were of NiAl, RuAl and TiN, the searches were in those, ZrN and TaN, and neither had a silicide or an antisite. An added guest in a conducting compound has many forms. Too few measurements could be compared to pass or fail our segregation energies in conducting compounds. Against the only one, a loosely measured free energy in NiAl, r²SCAN bound the guest too strongly, by 438% of the measured size."}, {"for": ["B as an interstitial"], "about": "A guest is kept to its named sort of site, in the bulk too, though it may prefer another. In our tests on 6 cases in conducting compounds, twice the area moved the lowest segregation energy by 0.03 eV on average (3% of the mean size, and at most 0.05 eV), and the change in the work of separation by 0.02 eV on average (2% of the mean size, and at most 0.03 eV). Harder searches on other potentials found a form over 0.05 eV lower, in the bulk or at the boundary, in 1 of 20 random cases, and on the faces in 1 of 20. The wider cells were of NiAl, RuAl and TiN, the searches were in those, ZrN and TaN, and neither had a silicide or an antisite. An added guest in a conducting compound has many forms. The perfect crystal's energy, from which a segregation energy counts, is corrected to a cell of 432 sites, by r²SCAN's change there, in every method. Too few measurements could be compared to pass or fail our segregation energies in conducting compounds. Against the only one, a loosely measured free energy in NiAl, r²SCAN bound the guest too strongly, by 438% of the measured size."}], "members": [{"member": "H as an interstitial"}, {"member": "B as an interstitial"}, {"member": "C as an interstitial"}, {"member": "N as an interstitial"}, {"member": "O as an interstitial"}, {"member": "F as an interstitial"}]}, {"quantity": "change in the ideal work of separation, in eV for each guest, when the boundary is parted into two free faces, with the guest in its lowest form on or just under either face", "methods_and_checks": ["A guest is kept to its named sort of site, in the bulk too, though it may prefer another. In our tests on 6 cases in conducting compounds, twice the area moved the lowest segregation energy by 0.03 eV on average (3% of the mean size, and at most 0.05 eV), and the change in the work of separation by 0.02 eV on average (2% of the mean size, and at most 0.03 eV). Harder searches on other potentials found a form over 0.05 eV lower, in the bulk or at the boundary, in 1 of 20 random cases, and on the faces in 1 of 20. The wider cells were of NiAl, RuAl and TiN, the searches were in those, ZrN and TaN, and neither had a silicide or an antisite. An added guest in a conducting compound has many forms. Too few measurements could be compared to pass or fail our changes to cohesion in conducting compounds. r²SCAN had the right sign for 0 of 2 guests that mechanical tests find to strengthen NiAl's boundaries, or for 2 of 2 with the guest left where the cut finds it. No other compound was checked."], "members": [{"member": "H as an interstitial"}, {"member": "B as an interstitial"}, {"member": "C as an interstitial"}, {"member": "N as an interstitial"}, {"member": "O as an interstitial"}, {"member": "F as an interstitial"}]}]}